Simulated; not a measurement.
{"formula": "CuInTe2", "space_group": "I-42d", "property": "point defect", "of": {"defect": "V on Cu's site"}, "method": {"name": "r²SCAN+rVV10 supercell at one k-point, searched from several starting structures in PBEsol, corrected for its size, and set against HSE06's band edges", "program": "VASP 6.6.1, with our DFT code for the band edges and the permittivity, and pydefect 0.10.1 for the correction", "known_error": "Twenty-nine levels of Ti to Cu, nearly all in tetrahedral semiconductors, were 0.2 eV from measured ones on average, but both in gaps of over 3.5 eV were 0.8 too high; formation energies were 0.5 eV off for Schottky and Frenkel pairs, nearly all in halides, and a like calculation of neutral oxygen vacancies was 0.8 eV off."}, "notes": ["The remaining notes are on the crystal's structure and ground state.", "The ground state's two gaps alone don't show whether spin–orbit coupling has inverted the bands.", "r²SCAN+rVV10 puts Cu's and Ag's filled d levels too high, so such a compound's gap is typically 0.6 to 1.1 eV too narrow, and can close.", "With spin–orbit coupling a gap in r²SCAN+rVV10 is usually too narrow, unless the bands are inverted, so it needn't be nearer the real one than the gap without."], "caution": "Some of these results are doubtful; see the notes after them.", "structure": {"cell": {"a": 6.197, "c": 12.416}, "sites": [["Cu", "4a", 0, 0, 0], ["In", "4b", 0, 0, 0.5], ["Te", "8d", 0.2157, 0.25, 0.125]], "relaxed_in": "r²SCAN+rVV10", "starting_structure": "a measured one from the Crystallography Open Database"}, "values": {"host_band_gap_eV": 1.02, "stable_charges": [2, 1, 0], "transition_levels": [{"charges": "+2/+1", "above_valence_band_eV": 0.03, "below_conduction_band_eV": 1.0}, {"charges": "+1/0", "above_valence_band_eV": 0.92, "below_conduction_band_eV": 0.1}], "formation_energy_with_fermi_level_at_valence_band_top_eV": {"+2": 0.82, "+1": 0.84, "0": 1.76, "-1": 3.22}, "formation_energy_with_fermi_level_in_mid_gap_eV": 1.35, "growth_for_these_energies": {"favours_the_defect": "most", "chemical_potentials_from_elements_at_0_K_eV": {"V": -0.81, "Cu": 0.0}, "in_equilibrium_with": ["solid InTe (structure by analogy)", "solid VTe from the Materials Project"]}, "unpaired_electrons": {"+2": 2, "+1": 3, "0": 4}}, "ground_state": {"method": "r²SCAN+rVV10", "program": "our DFT code", "energy_above_hull_meV_per_atom": 0, "magnetic_order": "none"}, "notes_on_the_results": {"notes": ["Charges from +4 to −2 were calculated, in a supercell of 48 atoms whose images lie 11.6 Å apart. There, at one mean-value k-point, away from Γ, VASP relaxed 34 defect structures with PBEsol, and then, with r²SCAN+rVV10, the best at each charge that the defect held. A relaxation stops, often at its first step in the second functional, once it is predicted to gain under 4 meV more in the first or 8 meV in the second, and that gain is counted. One that runs out of steps may have up to 50 meV left. The size correction (after Kumagai and Oba) uses a static permittivity of 12.0 to 12.4 by axis, from our DFT code's perturbation theory with r²SCAN. That functional gives this crystal a direct gap of only 0.48 eV, so the permittivity is a rough one, from a coarse k-mesh that avoids the points of high symmetry.", "Aligned by the mean electrostatic potential, HSE06's valence-band top lies 0.39 eV below r²SCAN+rVV10's, and its conduction-band bottom 0.16 eV above r²SCAN+rVV10's, whose gap is 0.47 eV with the supercell's settings. These values leave out spin–orbit coupling, which narrows the ground state's gap by 0.18 eV. Unless it is said below, a deep level stays put while those edges move, so its depth changes by that edge's shift.", "No negative state was found to be stable in the gap (though the crossing (0/−1) lies only 0.44 eV inside the conduction band).", "At a charge of +2, with two unpaired electrons and 82% of the atoms' spin on one V, it has 4 Te at 2.67 Å, where Cu had 4 Te at 2.57 Å. At a charge of +1, with three unpaired electrons and 90% of the atoms' spin on one V, it has 4 Te at 2.72 Å, where Cu had 4 Te at 2.57 Å. At a charge of 0, with four unpaired electrons and 83% of the atoms' spin on one V, it has 4 Te at 2.68 to 2.71 Å, where Cu had 4 Te at 2.57 Å.", "Where V has a partly filled d or f shell, its levels are less sure, since r²SCAN misplaces such a shell. That near the valence-band top, and at so high a charge, (+2/+1) may not lie in the gap at all, given the error of the correction for the cell's size.", "With the Fermi level at the valence-band top, the formation energy is 2.80 eV at a charge of +4 and 5.12 eV at −2. By these runs those charges are never stable, and in a larger cell the defect may not keep them.", "The level (+2/+1) lies inside r²SCAN's own valence band, and would leave the gap if it moved with that edge to HSE06's. Only the nearest neighbours are listed, so longer bonds may be left out."]}, "run_times": {"this_property": ["Our DFT code, r²SCAN single point, 2 runs (8 atoms): 7 s (36 k-points) and 10 s (144 k-points) on 4 vCPUs (AMD EPYC).", "Our DFT code, r²SCAN single point with band energies, 3 runs (8 atoms): from 9 s (75 k-points, bands at 4 k-points) to 18 s (5×5×5 k-mesh, bands at 61 k-points) on 4 vCPUs (AMD EPYC), summing to 38 s.", "Our DFT code, HSE06 single point with band energies (8 atoms, 75 k-points, bands at 1 k-point): 62 s on 16 vCPUs (AMD EPYC).", "Our DFT code, r²SCAN DFPT permittivity and Born charges with their ground state (8 atoms, 32 k-points): 6.4 min on 4 vCPUs (AMD EPYC).", "Our DFT code, r²SCAN DFPT Γ-point phonons with their ground state (8 atoms, 32 k-points): 18 min on 4 vCPUs (AMD EPYC).", "pydefect, finite-size charge corrections, 34 runs: 2 to 3 s each on 4 vCPUs (AMD EPYC), summing to 73 s.", "Its runs, timed or not, include those on the perfect crystal, and any on an element, but not those behind its hull of competing phases."]}}